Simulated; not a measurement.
{"formula": "C8H10CuN6S2", "space_group": "P-1", "property": "refractive index and optical absorption", "method": {"name": "r²SCAN+rVV10 by independent particles, moved to HSE06's gap, without excitons, local fields, phonons or spin–orbit coupling", "program": "dft", "known_error": "We have no test on magnets, and in our tests on 54 other crystals with direct gaps over 1.2 eV, it missed the refractive index measured below the gap by 3% on average."}, "notes": ["The onsets share the error of HSE06's gap. In our tests on 44 magnetic insulators of 3d metals, HSE06 missed the measured gap, mostly an edge of absorption, by 0.7 eV on average, and was usually too wide.", "Coordinates of k are in the reciprocal axes of the conventional cell.", "The remaining notes are on the crystal's structure and ground state.", "Without a U, the gap in r²SCAN+rVV10 of a compound with moments on an open d shell can be several times too narrow.", "r²SCAN+rVV10 can choose the wrong magnetic order, or give one to a crystal that really has none."], "caution": "Some of these results are doubtful; see the notes after them.", "values": {"refractive_index_at_long_wavelengths": 1.8, "electronic_permittivity": 3.26, "refractive_index_at_589_nm": 1.85, "refractive_index_at_589_nm_by_polarisation": {"at 29° from a": 1.67, "at 49° from c": 1.87, "at 24° from b": 1.99}, "birefringence_at_long_wavelengths": 0.285, "birefringence_at_589_nm": 0.321, "abbe_number": 23, "onset_of_direct_absorption_at_1_per_μm_eV": 3.39, "onset_above_band_gap_eV": 0.01, "onset_of_direct_absorption_at_10_per_μm_eV": 3.66, "direct_absorption_at_589_nm_per_μm": 0, "efficiency_of_an_ideal_solar_cell_0.5_μm_thick_by_direct_absorption_percent": 1.6}, "structure": {"cell": {"a": 7.032, "b": 8.637, "c": 11.29, "alpha": 70.93, "beta": 80.98, "gamma": 63.21}, "sites": [["Cu", "2i", 0.2518, 0.4168, 0.3856], ["C", "2i", 0.0388, 0.1994, 0.7196], ["C", "2i", 0.2361, 0.6281, 0.0474], ["C", "2i", 0.2388, 0.4461, 0.104], ["C", "2i", 0.2564, 0.0987, 0.3704], ["C", "2i", 0.2537, 0.324, 0.0417], ["C", "2i", 0.2567, 0.1708, 0.1323], ["C", "2i", 0.2776, 1.0006, 0.1163], ["C", "2i", 0.3005, 0.5135, 0.6084], ["N", "2i", 0.1254, 0.6774, 0.3175], ["N", "2i", 0.2317, 0.3723, 0.227], ["N", "2i", 0.2408, 0.2047, 0.2447], ["N", "2i", 0.2449, 0.9414, 0.3987], ["N", "2i", 0.2807, 0.1697, 0.4485], ["N", "2i", 0.2923, 0.4299, 0.5471], ["H", "2i", 0.079, 0.7352, 0.0567], ["H", "2i", 0.13, 0.9842, 0.1422], ["H", "2i", 0.2262, 0.8901, 0.3353], ["H", "2i", 0.2756, 0.6484, 0.948], ["H", "2i", 0.2623, 0.3461, 0.9415], ["H", "2i", 0.2882, 0.0981, 0.5407], ["H", "2i", 0.2699, 0.8604, 0.4887], ["H", "2i", 0.309, 1.0062, 0.0177], ["H", "2i", 0.3496, 0.6423, 0.094], ["H", "2i", 0.4084, 0.882, 0.1714], ["S", "2i", 0.2533, 0.022, 0.7741], ["S", "2i", 0.3125, 0.6293, 0.6928]], "relaxed_in": "r²SCAN+rVV10", "starting_structure": "a measured one from the Crystallography Open Database"}, "ground_state": {"method": "r²SCAN+rVV10", "program": "dft", "energy_above_hull_meV_per_atom": 198, "magnetic_order": "antiferromagnetic", "kind_of_order_is_decided_in_this_method": false}, "notes_on_the_results": {"notes": ["Every transition is moved up by 1.75 eV, which makes the least direct gap 3.39 eV, as in HSE06. That is also its band gap, to within 0.02 eV.", "The transition across r²SCAN+rVV10's least direct gap, at the zone-boundary point k = (0.5, 0.5, 0), is forbidden or nearly so: its Kane energy 2|p|²/m is under 0.01 eV. No transition at that point up to 3.0 eV higher has a mean Kane energy of 1 eV.", "Some polarisation reaches 1 per μm at 3.39 eV, and at 3.84 eV all of them do, a spread of 0.45 eV. The first polarisation lies at 39° from a and the last at 31° from a, 46° apart. In between, the strongest absorption falls back to 1.1 per μm, at 3.58 eV.", "Up to 10 eV, the mean ε₂, smoothed by 0.1 eV, has peaks of 0.93 at 3.8 eV, 1.2 at 5.4 eV and 5.8 at 7.3 eV.", "The shift exceeds the gap that it corrects, so the strength of the absorption near the edge is uncertain. Where that absorption is strong, the index is uncertain too, even at long wavelengths. In a magnet one shift for all transitions is crude, and those within an ion's own shell, which colour many such crystals, are missing. Local fields, which are strong in a molecule or a molecular ion, would lower the index most along its bonds, and can halve the birefringence.", "The remaining notes are on the crystal's structure and ground state.", "The crystal's relaxation moved far from the starting structure.", "Its volume ends 6% smaller than in the measured structure from which it began. The calculation leaves out thermal and zero-point expansion.", "The magnetic order is undecided, since the lowest states are too close to rank with confidence.", "The gap depends on the order: in r²SCAN+rVV10 and on the same k-points, another state, with a net moment of 1.0 μB per formula unit, has a gap that is 0.08 eV narrower."]}, "run_times": {"this_property": ["HSE06 single point with band energies (54 atoms, 18 k-points, bands at 6 k-points, spin-polarised): 2.9 min on 32 vCPUs (Intel Xeon).", "r²SCAN+rVV10 single point with independent-particle optics (54 atoms, 80 k-points, 40-point k-mesh for the optics, 239 bands, k·p interpolation between the k-points, spin-polarised): 2.4 min on 16 vCPUs (AMD EPYC).", "r²SCAN+rVV10 single point with independent-particle optics (54 atoms, 80 k-points, 1 k-point for the optics, 71 empty bands, spin-polarised): 11 min on 16 vCPUs (Intel Xeon).", "Together these used 5.0 vCPU-hours."]}}